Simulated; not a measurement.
{"step": "C2H5* → CH3CH* + H*", "face": "Ir(211)", "about": "Part of a network of reactions for the thermal atomic layer deposition of Ir on itself. The slab was cut from the crystal at rev-vdW-DF2's lattice (a = 3.859 Å), and is 8.5 Å thick, with its lowest 50% of atoms held. It has (111) terraces three atoms wide, between (100) steps. In rev-vdW-DF2's tests of this slab with Cl, CO and an adatom, a finer k-mesh than the energies' moved an energy of adsorption by up to 0.008 eV (0.4%), a wider cell (where the site was the same) by 0.009 eV (0.5%), and more held layers by 0.02 eV (1.2%), where the percentages are of those energies' mean size.", "method": "Plane-wave PAW DFT in our DFT code. rev-vdW-DF2 made the structures and vibrations, from starts that learned potentials proposed, and r²SCAN+rVV10, optB88-vdW and RPBE are single points on those structures. optB88-vdW is close kin to rev-vdW-DF2, so their agreement shows little, and RPBE has no dispersion, so it binds large fragments too weakly. A star marks what is adsorbed. Each fragment is alone in its cell on a clean face, where a film that grows is crowded and rough. Energies are electronic, with no zero-point energy unless they say so. The slab is Ir72, with its lowest 36 atoms held, in a cell of 1.09 nm² by 25 Å, with a dipole correction. Its k-mesh is 2×2 shifted for structures and 3×3 shifted for energies, which are extrapolated from a Gaussian smearing of 0.2 eV. Each energy had a search for lower electronic states. rev-vdW-DF2's also tested for a magnet, and the other methods have spin only where it found one. Wavenumbers are with the slab held still, so by the reduced mass the stretch of a bond to one of its atoms is too low, by up to about half where that atom is much the lighter. Reactants and products are each at their lowest found, and apart, from runs that aren't among those timed here. Atoms count as bonded within 1.22 times the sum of their covalent radii plus 0.1 Å, and hollows of different stacking aren't told apart.", "search": "The learned potential PET-MAD began 18 scans and 40 guesses with the bonds half made, and refined the lowest, which it also tried at 24 other places. Another learned potential climbed from 32 copies of the lowest tops. DFT tried 2 of the lowest paths, and a lower one may exist. Moves between sites and conformers are taken to be faster than the step. One calculator jumped between all these structures, which is the likely cause of any warning on its trajectory's energy.", "known_errors": ["Against 15 barriers of small molecules on Ru, Rh, Ir and NiAl, derived from measurements (three are those of functionals that match molecular beams, one of them RPBE), the mean absolute error was 0.41 eV (46% of the mean size) in rev-vdW-DF2, 0.50 (55%) in r²SCAN+rVV10, 0.35 (39%) in optB88-vdW and 0.16 (18%) in RPBE. On average rev-vdW-DF2 put the 7 from the gas 0.56 eV (77%) too low, the 5 splittings on the surface 0.29 eV (31%) too low and the 3 recombinations 0.28 eV (22%) too high. In rev-vdW-DF2, 29 differences between them of over 0.2 eV (0.87 on average) were 58% off, and 86% had the right sign. So rev-vdW-DF2 missed our pass mark (0.2 eV and 25%, with differences under 50% off and 85% right in sign). RPBE met it. Trends between faces are barely tested. No measured case had a halogen, a precursor or a large ligand, or was on Mo or a silicide.", "A random 162 steps were searched again on PET-MAD alone, about three times as hard and from another seed. In rev-vdW-DF2 its top was over 0.1 eV lower (about 14% of a typical barrier) in 24, and that much higher in 11. Only 10 of the lower ones were converged saddles that lead to the products, and those were at most 0.5 eV lower.", "As a test of the program alone, VASP made r²SCAN+rVV10 single points on the same structures for 1099 steps of smaller fragments without spin. Its barriers differed from our DFT code's by a mean 0.004 eV (0.6% of their mean size), and by at most 0.03."], "outcome": "The top is a saddle that was converged on DFT's forces, with a negative curvature along its mode. DFT relaxations from its two sides gave the structures before and after it. Those could stop at 0.05 eV/Å, so either may be a shelf and no true minimum.", "top_above_the_reactants_eV": {"rev-vdW-DF2": 0.11, "r²SCAN+rVV10": 0.1, "optB88-vdW": 0.13, "RPBE": 0.12, "range": "0.03 eV, 26% of their mean size (0.03 eV without RPBE)"}, "reaction_energy_eV": {"rev-vdW-DF2": -0.52, "r²SCAN+rVV10": -0.56, "optB88-vdW": -0.5, "RPBE": -0.53, "range": "0.06 eV, 11% of their mean size (0.06 eV without RPBE)", "signs": "agree"}, "rates": {"about": "By transition-state theory, at kT/h over the highest in free energy of the top and the two sides, with no tunnelling, diffusion or count of equivalent paths. Where two fragments meet, a constant is per site, and is to be multiplied by both coverages. The adsorbate's atoms vibrate harmonically on a rigid slab, with imaginary modes and those under 50 cm⁻¹ raised to that, which understates the entropy of what is loosely bound.", "°C": [200, 300, 400], "forward": {"rev-vdW-DF2_zero_point_change_to_the_top_eV": -0.09, "rev-vdW-DF2_prefactor_over_the_top_at_300_°C_per_s": "7.0e+12", "log10_rate_constant_per_s": {"rev-vdW-DF2": [12.6, 12.7, 12.7], "r²SCAN+rVV10": [12.6, 12.7, 12.8], "optB88-vdW": [12.4, 12.5, 12.6], "RPBE": [12.4, 12.5, 12.6], "range": [0.2, 0.2, 0.2], "range_without_RPBE": [0.2, 0.2, 0.2]}}, "backward": {"rev-vdW-DF2_zero_point_change_to_the_top_eV": 0.0, "rev-vdW-DF2_prefactor_over_the_top_at_300_°C_per_s": "6.2e+12", "log10_rate_constant_per_s": {"rev-vdW-DF2": [6.0, 7.2, 8.1], "r²SCAN+rVV10": [5.7, 7.0, 7.9], "optB88-vdW": [6.0, 7.3, 8.1], "RPBE": [5.8, 7.0, 7.9], "range": [0.3, 0.3, 0.2], "range_without_RPBE": [0.3, 0.3, 0.2]}}}, "in_rev-vdW-DF2": {"apart": {"C2H5*": "C to 2 Ir; H to 1 Ir", "CH3CH*": "C to 2 Ir", "H*": "H to 2 Ir"}, "along_the_path": {"before": {"eV_against_the_top_on_the_structures_mesh": -0.11, "parting_C1–H2_Å": 1.21, "bonded": "C to 2 Ir; H to 1 Ir"}, "top": {"eV_against_the_top_on_the_structures_mesh": 0.0, "parting_C1–H2_Å": 1.54, "bonded": "C to 2 Ir; H to 1 Ir"}, "after": {"eV_against_the_top_on_the_structures_mesh": -0.62, "parting_C1–H2_Å": 2.84, "bonded": "C to 2 Ir; H to 2 Ir"}}, "at_the_top": {"bonds_to_the_slab_Å": {"C1–Ir(s)": [2.06, 2.22], "H2–Ir(s)": [1.66]}, "own_bonds_Å": {"C1–H3": 1.1, "C1–C4": 1.52, "C4–H5": 1.1, "C4–H6": 1.1, "C4–H7": 1.1}, "bader_charge_e": -0.11, "bader_charges_e": {"C1": -0.23, "H2": -0.02, "H3": 0.05, "C4": 0.03, "H5": 0.01, "H6": 0.02, "H7": 0.03}, "work_function_eV": {"clean": 5.53, "with_it": 5.06}, "d_band_centre_of_the_bonded_atoms_when_clean_eV": -1.9, "largest_move_of_a_slab_atom_Å": 0.09, "wavenumbers_cm-1": "730i 79 124 182 248 293 456 525 908 949 1013 1029 1215 1346 1411 1421 1963 2917 2941 2978 3009", "structure_Å": "C1 0.00 0.00 1.69; H2 1.01 -1.17 1.74; H3 -0.65 -0.57 2.38; C4 0.78 1.09 2.39; H5 1.39 0.68 3.22; H6 0.08 1.82 2.83; H7 1.45 1.63 1.70; Ir(s) 0.97 -1.19 0.09; Ir(s) -1.15 0.50 0.05"}}, "run_times": ["a search for a fragment's poses with the learned potential PET-MAD (79 atoms): 179 s on 16 vCPUs (AMD EPYC).", "a search for a step's saddles with the learned potential PET-MAD (79 atoms): 960 s on 16 vCPUs (Intel Xeon).", "rev-vdW-DF2 search for a saddle and its ends in our DFT code, with the learned potential PET-MAD choosing the steps (79 atoms): 860 s on 16 vCPUs (Intel Xeon).", "rev-vdW-DF2 relaxation of a slab in our DFT code (72 atoms): 37 s on 16 vCPUs (AMD EPYC).", "rev-vdW-DF2 single point on a slab in our DFT code, with a search for lower electronic states, 3 runs (72 to 79 atoms): 23 to 485 s each on 16 vCPUs (AMD EPYC, Intel Xeon).", "r²SCAN+rVV10 single point on a slab in our DFT code, with a search for lower electronic states, 2 runs (72 to 79 atoms): 120 to 188 s each on 16 vCPUs (AMD EPYC).", "optB88-vdW single point on a slab in our DFT code, with a search for lower electronic states, 2 runs (72 to 79 atoms): 48 to 63 s each on 16 vCPUs (AMD EPYC).", "RPBE single point on a slab in our DFT code, with a search for lower electronic states, 2 runs (72 to 79 atoms): 37 to 87 s each on 16 vCPUs (AMD EPYC).", "searches for saddles and their ends with a learned potential, and not DFT (79 atoms): 22 s on one shared H100.", "rev-vdW-DF2 force constants of an adsorbate by finite differences in our DFT code, 2 runs (79 atoms): 308 to 527 s each on 16 vCPUs (AMD EPYC)."]}